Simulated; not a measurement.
{"material": "amorphous Pd₄₀Cu₃₀P₂₀Ni₁₀", "nominal_atomic_percent": {"Cu": 30.0, "Ni": 10.0, "P": 20.0, "Pd": 40.0}, "how_its_cells_were_made": "The learned potential PET-MAD-S 1.6 cooled 6 melts of about 100 atoms (starting temperature 1500 to 1600 K) at 16 to 18 K/ps, with its pressure corrected to DFT's, to 45% of their starting temperature, and then to 300 K in a few ps. VASP, in r²SCAN at one k-point, without spin, then relaxed each glass's atoms and volume at 0 K. So fast a quench leaves more disorder than a real glass has, and the composition may really crystallise or unmix.", "cell": "Number 1 of 6. One cell's values scatter about the glass's.", "atoms_in_the_cell": {"Cu": 30, "Ni": 10, "P": 20, "Pd": 40}, "structure": {"method": "A learned potential's quench, relaxed in r²SCAN by VASP.", "cubic_cell_side_angstrom": 11.052, "positions_angstrom": {"Cu": [[1.34, 4.18, 10.14], [7.59, 2.81, 10.35], [4.82, 1.56, 7.59], [0.31, 4.16, 3.37], [8.83, 3.36, 7.13], [6.98, 9.45, 1.88], [7.32, 0.46, 7.03], [3.63, 1.63, 3.71], [5.54, 0.88, 5.32], [8.43, 6.77, 9.55], [5.26, 10.11, 7.49], [4.18, 3.01, 5.68], [6.57, 8.29, 10.75], [10.77, 10.27, 1.62], [0.28, 2.97, 7.81], [10.67, 10.34, 4.17], [5.22, 3.38, 9.09], [7.29, 4.68, 8.66], [6.64, 2.98, 5.96], [1.46, 8.42, 1.99], [10.81, 6.33, 10.94], [5.2, 10.71, 3.23], [0.25, 8.11, 5.31], [10.08, 8.19, 3.07], [5.32, 4.78, 7.14], [10.09, 1.19, 6.11], [10.57, 3.57, 5.55], [6.39, 5.48, 10.82], [3.31, 0.56, 5.92], [10.74, 3.79, 1.0]], "Ni": [[8.08, 7.68, 4.66], [0.91, 1.4, 0.96], [6.82, 0.8, 1.15], [9.98, 10.2, 10.11], [4.09, 8.85, 9.3], [0.68, 8.94, 8.69], [0.75, 0.7, 8.96], [3.02, 10.85, 8.3], [9.92, 5.96, 4.86], [9.72, 5.74, 2.36]], "P": [[0.24, 8.61, 10.88], [4.05, 10.81, 10.24], [4.68, 4.0, 2.33], [8.43, 9.61, 3.69], [7.29, 7.95, 6.81], [2.22, 1.73, 7.55], [7.89, 10.36, 10.95], [7.04, 2.38, 8.17], [7.96, 5.69, 3.82], [0.01, 2.3, 10.24], [2.6, 8.84, 7.6], [3.38, 9.15, 3.16], [3.58, 5.4, 5.85], [1.57, 2.24, 2.87], [8.2, 1.84, 2.48], [10.29, 10.44, 7.95], [10.23, 5.23, 7.05], [4.57, 7.09, 10.52], [0.52, 6.51, 3.5], [8.75, 5.6, 0.35]], "Pd": [[9.09, 8.34, 0.58], [6.16, 0.53, 9.63], [4.47, 6.16, 1.65], [2.72, 3.31, 1.18], [7.76, 3.93, 1.61], [8.03, 0.72, 4.48], [0.68, 6.09, 8.52], [5.37, 2.97, 0.48], [1.87, 10.89, 3.07], [1.54, 5.72, 1.62], [1.41, 2.05, 5.25], [3.1, 1.96, 9.83], [8.48, 3.53, 4.25], [5.73, 4.94, 4.2], [2.18, 7.38, 10.5], [5.2, 7.1, 5.86], [10.39, 1.68, 3.26], [1.06, 10.34, 6.42], [3.59, 9.23, 5.51], [6.02, 6.97, 8.55], [7.68, 5.62, 6.29], [9.72, 4.24, 9.56], [9.19, 1.36, 8.75], [5.39, 8.07, 3.36], [1.25, 5.54, 5.79], [2.92, 4.25, 3.82], [7.28, 6.79, 1.93], [9.34, 1.31, 0.54], [4.23, 8.97, 0.96], [7.85, 9.35, 8.64], [9.62, 7.43, 7.34], [9.14, 9.75, 6.13], [1.84, 10.32, 10.98], [6.49, 9.6, 5.31], [2.78, 7.02, 3.98], [4.03, 0.71, 1.24], [2.8, 3.97, 7.75], [3.74, 5.01, 10.19], [6.0, 2.28, 3.21], [3.27, 6.7, 7.89]]}}, "density": {"method": "The volume that VASP's r²SCAN gave after the learned potential's quench.", "known_error": "Against 31 measured amorphous metals it was 3% high on average, and its root-mean-square error in a change was 9%.", "g_per_cm3": 9.06}, "resistivity": {"method": "Calculated by the Kubo–Greenwood formula, in r²SCAN without spin, by our plane-wave PAW DFT code, at 500 eV on a shifted 3×3×3 mesh. The formula's delta function is broadened to a half-width of 0.1 eV at 1/e of its height. The conductivity is averaged over the axes. The structure is VASP's relaxed one, with no thermal motion, so the temperature enters only by the Fermi function. Spin–orbit coupling, localisation beyond the cell, and a real sample's impurities, voids and surfaces are left out.", "known_error": "It narrowly missed our bar on 93 measured amorphous metals with under 40% of Mn, Fe and Co. It was about 10% low on average, and the root-mean-square error of the logarithm was 26% (32% among films), against 53% for one constant. By a split made afterwards, the 71 that are based on transition metals give 21% against 28%, with 83% of clearly different pairs in the right order, where our bar is 85%. All ten that measure over 300 µΩ cm came out at 0.4 to 0.7 of that. Only one of the 93 held nitrogen, and none was a boride or phosphide of an early transition metal.", "cautions": ["Some of these results are doubtful; see the notes after them."], "at_300_k_microohm_cm": 135.0, "at_other_broadenings_microohm_cm": {"0.05 eV": 153.0, "0.2 eV": 145.0, "0.4 eV": 159.0}, "notes_on_the_results": {"cautions": ["In this cell, the program found no broadening at which the conductivity is level at 300 K.", "Among the checked alloys that were calculated at 100 to 200 µΩ cm, one constant did as well as this method (22%), so a small difference from another such alloy may not be real."]}}, "density_of_states": {"method": "Our sums over the same levels, in r²SCAN without spin, by our plane-wave PAW DFT code, each broadened by exp(−x²/s²) with s = 0.15 eV, and counting both spins.", "known_error": "It wasn't checked against measurements. A measured Sommerfeld coefficient is larger than the bare one, by the electrons' coupling to vibrations and spins.", "at_the_fermi_level_per_ev_and_atom": 0.38}, "run_times": ["r²SCAN ground state and Kubo–Greenwood sums in our DFT code (100 atoms): 263 s on 16 vCPUs (AMD EPYC)."]}